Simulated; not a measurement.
{"material": "amorphous SiO₂/largely crystalline HfO₂ with an oxide layer of 50% Ba and 50% La, at 3.6×10¹⁴ cations/cm²", "family": "thinner and thicker dipole layers between amorphous silica and largely crystalline hafnia", "design": {"dopant": "La", "codopant": "Ba", "share": 50, "cations": 4}, "added_cations_1e14_per_cm2": {"Ba": 1.81, "La": 1.81}, "method": "Learned potentials made this structure. NEP89 quenched the two films, and PET-MAD relaxed them, and then, with every mass set to 25 u, melted the middle of the stack at 5000 K, held it at 3200 K for 4.5 ps, cooled it to 1400 K in 9 ps and then to 100 K, and relaxed it. r²SCAN at 500 eV (PAW, Γ point, dipole correction) then relaxed it for up to 12 steps, towards 0.12 eV/Å. Atoms tagged 0 stayed where the potentials put them, and those tagged 2 moved as one body. The undoped stacks' and crystalline oxides' values were calculated beforehand in the DFT code, with the same PAW files. A threshold shift is the vacuum step of a blank, which is the same stack with a layer of HfO₂, less this stack's. The blank's layer has as many cations as this one. What HSE06 adds to the blank is taken from a blank with eight. No cell was tested for whether bonds still join the silica to the hafnia.", "check_against_measurements": "At this dose the method failed its check. With La, Al and Y, mean shifts from the blank were 0.165 V off, where predicting no shift gives 0.166, though the three came out in the measured order. From the stack with no layer, which wasn't the check's zero, they were 0.05 V off. The measured values were interpolated or scaled from other doses, and the other elements and quantities are unchecked at this one. No measured shift was compared for Ba. Measured with La alone, in other stacks: −55 mV for each 10¹⁴/cm² (Suarez-Segovia et al., IEEE Electron Device Letters), and −0.35 V from a cap of unknown dose (Sato et al., VLSI Symposium 2008).", "limits": "There is no silicon channel, gate metal or fixed charge, and the layer was put at the interface by hand. The potentials have no explicit long-range electrostatics. PET-MAD's energies favour large dipoles more than r²SCAN's do, so it probably exaggerates differences between layers. The slab's free faces can set its gap. The melt's height is fixed by an assumed volume for each oxide, which the added thickness mostly repeats.", "note": "This is one small glass. Its step scatters from glass to glass by 0.6 to 1.2 V, depending on the layer, so only the mean of many is a prediction. A state's shares are as the DFT code divides it among the atoms, and another division would give other shares.", "zero_of_the_shifts": "The blank only adds HfO₂ to HfO₂, which should shift nothing, yet its vacuum step lies 0.21 ± 0.05 V from that of the stack with no layer, for an unknown cause. So the zero of these shifts is unsure by about that much, and those from the blank were mostly more negative than the measured ones.", "threshold_shift_of_all_cells_V": {"mean": -0.642, "standard_error": 0.069, "cells": 128, "mean_from_the_stack_with_no_layer": -0.429}, "r2SCAN": {"vacuum_step_hafnia_less_silica_eV": -1.553, "slab_gap_eV": 3.663, "highest_filled_state_shares": {"O": 0.94, "Si": 0.04, "Hf": 0.0, "Ba": 0.02, "La": 0.0}, "lowest_empty_state_shares": {"O": 0.41, "Si": 0.0, "Hf": 0.59, "Ba": 0.0, "La": 0.0}, "threshold_shift_V": 0.21, "largest_force_left_eV_per_angstrom": 0.117, "dopants": {"Ba": {"effective_coordination_number": 4.63, "oxygen_bond_angstrom": 2.649, "share_of_its_oxygens_on_Si": 0.7, "share_of_its_oxygens_on_Hf": 0.5}, "La": {"effective_coordination_number": 5.18, "oxygen_bond_angstrom": 2.45, "share_of_its_oxygens_on_Si": 0.33, "share_of_its_oxygens_on_Hf": 0.83}}, "Si_O_Si_bridges": 43, "oxygens_on_one_Si": 10, "O_O_bonds": 0}, "structure_from_the_learned_potentials": {"cell_angstrom": [10.5, 10.5, 28.0], "elements": "O O O O O Si Si O Si Si Si O Si Si O O O Si O Si Si O O Si Si Si O O O O O Si O O O O O O O O Si O O O Si O O O O O O O O Si O O O Si Si O Si Si Si O Si O Si O O O O O Hf O O O Hf O Hf O O O O O O O Hf O O O Hf Hf O O O O Hf O O O O O O Hf Hf O Hf O Hf O O Hf O O Hf Hf O O Hf O Hf O Hf O Hf O Hf O O Hf O Hf O O Hf O O O O O O O Hf Hf O Ba O La O La O O Ba", "tags": "101011000000111100101101001100010011001110100001010111001011010010110110211222221212112212212221212111111112222111222112211211122212121221211211111111111", "positions_angstrom": [[9.496, 7.371, 10.366], [6.463, 9.793, 5.21], [8.194, 5.892, 12.17], [7.145, 3.904, 5.59], [5.473, 5.591, 12.461], [9.408, 0.724, 9.008], [5.062, 9.721, 6.048], [4.737, 3.018, 6.134], [2.286, 0.317, 6.127], [1.471, 7.931, 7.396], [6.609, 5.971, 8.483], [3.157, 4.156, 7.864], [1.778, 6.559, 11.435], [9.484, 5.915, 11.144], [1.168, 8.18, 8.925], [2.994, 6.561, 12.489], [5.326, 6.929, 8.108], [5.747, 4.28, 6.325], [1.245, 8.117, 11.337], [3.699, 2.698, 7.323], [0.19, 8.495, 10.139], [5.319, 3.021, 10.867], [3.79, 0.089, 5.491], [4.315, 6.341, 13.401], [8.681, 3.822, 6.158], [6.807, 9.943, 8.477], [10.024, 9.968, 9.899], [4.535, 9.474, 11.985], [4.597, 8.189, 5.938], [6.177, 4.528, 7.876], [0.676, 4.201, 8.502], [4.102, 2.349, 10.13], [8.748, 3.639, 7.778], [8.982, 10.395, 5.27], [0.406, 5.77, 11.924], [6.709, 5.917, 10.073], [1.889, 9.407, 6.839], [8.011, 6.479, 7.762], [9.796, 2.148, 9.707], [7.778, 0.665, 9.001], [2.181, 4.399, 9.158], [4.516, 2.015, 8.542], [2.888, 2.964, 15.545], [9.978, 0.842, 7.487], [9.97, 1.032, 5.871], [5.452, 10.163, 7.587], [8.366, 7.775, 5.448], [2.687, 3.249, 10.162], [2.732, 6.909, 7.144], [2.125, 0.123, 12.975], [0.962, 0.732, 5.263], [4.432, 1.17, 13.462], [3.583, 1.003, 10.876], [3.588, 0.298, 12.338], [9.45, 2.54, 5.511], [2.49, 1.681, 7.001], [6.582, 7.858, 11.89], [7.912, 9.303, 5.788], [6.076, 9.367, 11.462], [6.257, 9.276, 9.834], [9.066, 6.73, 6.502], [6.674, 6.283, 11.629], [4.341, 6.862, 6.799], [4.889, 5.607, 5.894], [0.932, 7.662, 15.771], [9.337, 5.275, 5.82], [9.758, 3.636, 9.032], [7.085, 10.342, 12.218], [0.046, 7.358, 6.832], [2.202, 5.812, 10.023], [9.236, 4.634, 10.197], [7.828, 9.237, 7.422], [9.618, 9.408, 21.25], [4.676, 4.698, 16.973], [0.811, 4.024, 17.045], [0.23, 0.658, 20.971], [6.949, 7.657, 22.341], [5.798, 2.408, 22.781], [4.358, 2.406, 21.261], [2.99, 9.399, 22.723], [10.112, 9.427, 19.208], [0.545, 5.908, 22.786], [9.158, 3.122, 15.269], [5.798, 5.911, 22.781], [2.199, 5.802, 18.23], [6.202, 2.293, 15.129], [6.95, 4.158, 22.346], [2.988, 5.902, 22.734], [4.854, 9.408, 19.154], [0.231, 4.156, 20.974], [9.615, 2.408, 21.253], [1.076, 7.442, 18.727], [2.952, 0.656, 20.776], [5.478, 4.156, 20.965], [2.989, 2.398, 22.74], [5.074, 7.837, 17.087], [9.616, 5.908, 21.249], [2.178, 9.439, 18.656], [0.546, 2.405, 22.79], [4.914, 5.951, 19.292], [5.145, 0.475, 17.066], [0.293, 0.495, 17.17], [8.613, 0.045, 15.598], [4.319, 1.618, 15.391], [1.195, 3.974, 18.978], [2.318, 7.935, 16.59], [9.082, 9.855, 17.498], [5.479, 7.654, 20.955], [4.361, 5.904, 21.26], [2.955, 7.644, 20.775], [8.237, 2.412, 22.718], [6.128, 7.599, 18.847], [0.406, 8.746, 14.724], [3.934, 5.419, 14.698], [1.698, 7.653, 22.36], [1.696, 4.153, 22.366], [8.206, 4.158, 20.762], [2.965, 0.085, 15.837], [5.628, 6.295, 15.889], [8.205, 0.662, 20.761], [6.946, 0.658, 22.344], [10.277, 5.895, 19.155], [1.141, 0.79, 18.941], [8.237, 9.408, 22.711], [2.53, 4.823, 16.237], [10.308, 2.43, 19.25], [6.183, 0.554, 18.776], [2.953, 4.146, 20.782], [0.547, 9.406, 22.788], [4.362, 9.404, 21.252], [5.384, 2.396, 19.122], [1.698, 0.654, 22.362], [5.1, 7.482, 14.248], [0.234, 7.658, 20.966], [5.891, 4.298, 18.507], [5.798, 9.408, 22.774], [8.238, 5.912, 22.713], [7.351, 9.123, 18.328], [8.208, 7.656, 20.759], [2.328, 2.351, 18.7], [7.437, 3.596, 17.395], [5.476, 0.658, 20.959], [7.864, 2.012, 16.125], [3.646, 9.364, 17.286], [7.972, 1.023, 17.966], [8.161, 8.526, 13.938], [1.043, 6.084, 15.378], [0.92, 0.574, 14.82], [7.002, 6.098, 17.873], [9.111, 5.121, 16.61], [10.311, 7.769, 17.064], [7.476, 6.28, 15.27], [6.909, 2.4, 12.469]]}, "structure_after_r2SCAN": {"cell_angstrom": [10.5, 10.5, 28.0], "elements": "O O O O O Si Si O Si Si Si O Si Si O O O Si O Si Si O O Si Si Si O O O O O Si O O O O O O O O Si O O O Si O O O O O O O O Si O O O Si Si O Si Si Si O Si O Si O O O O O Hf O O O Hf O Hf O O O O O O O Hf O O O Hf Hf O O O O Hf O O O O O O Hf Hf O Hf O Hf O O Hf O O Hf Hf O O Hf O Hf O Hf O Hf O Hf O O Hf O Hf O O Hf O O O O O O O Hf Hf O Ba O La O La O O Ba", "tags": "101011000000111100101101001100010011001110100001010111001011010010110110211222221212112212212221212111111112222111222112211211122212121221211211111111111", "positions_angstrom": [[9.538, 7.356, 10.404], [6.463, 9.793, 5.21], [8.244, 5.831, 12.158], [7.145, 3.904, 5.59], [5.524, 5.446, 12.399], [9.42, 0.707, 9.009], [5.062, 9.721, 6.048], [4.737, 3.018, 6.134], [2.286, 0.317, 6.127], [1.471, 7.931, 7.396], [6.609, 5.971, 8.483], [3.157, 4.156, 7.864], [1.83, 6.521, 11.455], [9.539, 5.883, 11.147], [1.188, 8.153, 8.93], [3.053, 6.484, 12.512], [5.326, 6.929, 8.108], [5.747, 4.28, 6.325], [1.3, 8.081, 11.341], [3.699, 2.698, 7.323], [0.234, 8.475, 10.154], [5.293, 2.976, 10.892], [3.79, 0.089, 5.491], [4.392, 6.171, 13.378], [8.681, 3.822, 6.158], [6.807, 9.943, 8.477], [10.057, 9.948, 9.889], [4.583, 9.353, 11.889], [4.597, 8.189, 5.938], [6.177, 4.528, 7.876], [0.676, 4.201, 8.502], [4.095, 2.308, 10.127], [8.748, 3.639, 7.778], [8.982, 10.395, 5.27], [0.45, 5.738, 11.945], [6.751, 5.844, 10.055], [1.889, 9.407, 6.839], [8.011, 6.479, 7.762], [9.808, 2.133, 9.705], [7.785, 0.659, 9.009], [2.185, 4.368, 9.163], [4.516, 2.015, 8.542], [3.107, 2.608, 15.49], [9.978, 0.842, 7.487], [9.97, 1.032, 5.871], [5.452, 10.163, 7.587], [8.366, 7.775, 5.448], [2.669, 3.188, 10.145], [2.732, 6.909, 7.144], [2.197, -0.03, 12.877], [0.962, 0.732, 5.263], [4.532, 1.007, 13.37], [3.614, 0.92, 10.815], [3.654, 0.172, 12.25], [9.45, 2.54, 5.511], [2.49, 1.681, 7.001], [6.607, 7.742, 11.868], [7.912, 9.303, 5.788], [6.143, 9.256, 11.441], [6.326, 9.204, 9.814], [9.066, 6.73, 6.502], [6.72, 6.177, 11.607], [4.341, 6.862, 6.799], [4.889, 5.607, 5.894], [1.173, 7.291, 15.65], [9.337, 5.275, 5.82], [9.766, 3.619, 9.024], [7.159, 10.198, 12.224], [0.046, 7.358, 6.832], [2.232, 5.771, 10.04], [9.273, 4.622, 10.191], [7.828, 9.237, 7.422], [9.987, 8.973, 21.161], [4.956, 4.282, 16.816], [1.03, 3.634, 16.946], [0.6, 0.223, 20.882], [7.319, 7.222, 22.252], [6.168, 1.973, 22.692], [4.728, 1.971, 21.172], [3.359, 8.964, 22.634], [10.445, 8.968, 19.113], [0.915, 5.473, 22.697], [9.421, 2.658, 15.119], [6.168, 5.476, 22.692], [2.49, 5.398, 18.091], [6.439, 1.864, 15.045], [7.32, 3.723, 22.257], [3.358, 5.468, 22.645], [5.166, 8.97, 19.061], [0.601, 3.721, 20.885], [9.985, 1.973, 21.164], [1.348, 7.054, 18.629], [3.322, 0.221, 20.686], [5.848, 3.721, 20.876], [3.359, 1.963, 22.65], [5.364, 7.438, 17.002], [9.986, 5.473, 21.16], [2.503, 9.021, 18.546], [0.916, 1.97, 22.701], [5.242, 5.516, 19.19], [5.416, 0.051, 16.97], [0.59, 0.093, 17.126], [8.936, -0.338, 15.523], [4.517, 1.26, 15.328], [1.471, 3.556, 18.858], [2.595, 7.535, 16.424], [9.384, 9.459, 17.429], [5.849, 7.219, 20.866], [4.731, 5.469, 21.171], [3.325, 7.209, 20.686], [8.607, 1.977, 22.629], [6.432, 7.181, 18.739], [0.625, 8.383, 14.627], [4.076, 5.141, 14.605], [2.068, 7.218, 22.271], [2.066, 3.718, 22.277], [8.576, 3.723, 20.672], [3.224, -0.289, 15.732], [5.864, 5.919, 15.774], [8.575, 0.227, 20.672], [7.316, 0.224, 22.255], [10.603, 5.482, 19.076], [1.493, 0.378, 18.867], [8.607, 8.974, 22.622], [2.744, 4.48, 16.138], [10.638, 1.99, 19.166], [6.46, 0.123, 18.666], [3.323, 3.711, 20.693], [0.917, 8.971, 22.699], [4.732, 8.969, 21.163], [5.689, 1.979, 19.013], [2.068, 0.219, 22.273], [5.229, 7.246, 14.262], [0.604, 7.224, 20.877], [6.166, 3.882, 18.348], [6.168, 8.973, 22.685], [8.608, 5.477, 22.624], [7.668, 8.699, 18.252], [8.578, 7.221, 20.67], [2.639, 1.95, 18.566], [7.742, 3.19, 17.266], [5.846, 0.223, 20.87], [8.112, 1.602, 16.02], [3.933, 8.95, 17.143], [8.249, 0.611, 17.869], [8.326, 8.258, 13.853], [1.229, 5.703, 15.265], [1.067, 0.293, 14.779], [7.254, 5.684, 17.694], [9.379, 4.726, 16.4], [10.592, 7.386, 16.972], [7.679, 5.899, 15.087], [6.941, 2.254, 12.417]]}, "run_times": ["melt and quench of 2 cells with the learned potential PET-MAD, 64 runs (153 atoms): 1,863 to 4,908 s each on 4 vCPUs (AMD EPYC, Intel Xeon).", "r²SCAN relaxation, 128 runs (153 atoms): 119 to 816 s each on 16 vCPUs (AMD EPYC, Intel Xeon).", "HSE06 single point, 4 runs (153 atoms): 329 to 444 s each on 16 vCPUs (AMD EPYC)."]}